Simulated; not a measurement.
{"formula": "V2Rh3Pd", "space_group": "Cmmm", "property": "plasma frequency and Fermi velocity", "method": {"name": "r²SCAN", "program": "The DFT code and BoltzTraP2 26.3.1", "known_error": "In our tests on 28 metals, its plasma frequencies missed the measured ones by 13% in the median and were mostly too high, most of all in the magnets Fe and FeSn, at 1.7 and 2.6 times the measured."}, "notes": ["BoltzTraP2 interpolated the bands from 1017 irreducible k-points. The sums over the Fermi surface are at 300 K, without spin–orbit coupling. The plasma frequency is Drude's, unscreened. All electrons are taken to have one mean free path λ, which isn't calculated. Correlations that make electrons heavier are left out.", "These are the figures of the magnetic order that is given, and can change much with that order.", "The remaining notes are on the crystal's structure and ground state.", "r²SCAN can give a metal moments that are too large, or that the real one lacks, and can choose the wrong order."], "caution": "The crystal's structure or ground state is in some doubt; see the notes after the results.", "values": {"plasma_frequency_eV": 4.38, "rms_fermi_velocity_1e5_m_per_s": 3.87, "resistivity_times_mean_free_path_1e-16_ohm_m2": 10.9, "lowest_plasma_frequency_eV": 3.81, "highest_plasma_frequency_eV": 4.99, "resistivity_times_mean_free_path_along_best_axis_1e-16_ohm_m2": 8.99, "resistivity_times_mean_free_path_along_worst_axis_1e-16_ohm_m2": 13.9, "spin_polarisation_of_current_percent": 4}, "structure": {"cell": {"a": 3.878, "b": 11.542, "c": 3.67}, "sites": [["V", "4i", 0, 0.335, 0], ["Rh", "2c", 0.5, 0, 0.5], ["Rh", "4j", 0, 0.1698, 0.5], ["Pd", "2a", 0, 0, 0]], "relaxed_in": "r²SCAN", "starting_structure": "a calculated one from the Alexandria database"}, "ground_state": {"method": "r²SCAN", "program": "dft", "energy_above_hull_meV_per_atom": 36, "magnetic_order": "ferromagnetic", "kind_of_order_is_decided_in_this_method": false}, "notes_on_the_results": {"notes": ["The plasma frequency is 4.99 eV along a, 4.27 along c and 3.81 along b, with a root mean square of 4.38.", "The resistivity times λ is 8.99 × 10⁻¹⁶ Ω m² along a, 11.0 along c and 13.9 along b, with a harmonic mean of 10.9.", "The mean plasma frequency is 3.17 eV for the majority spin and 3.03 eV for the minority spin, which add in squares. In these sums the two spins have 0.48 and 0.19 states per eV and atom, with root-mean-square velocities of 3.29 and 5.03 × 10⁵ m/s. With one relaxation time, the current's spin polarisation is 4%, in favour of the majority spin.", "The remaining notes are on the crystal's structure and ground state.", "The magnetic order is undecided, since the lowest states are too close to rank with confidence."]}, "run_times": {"this_property": ["r²SCAN single point with band energies, 6 runs (6 atoms, 1,080 k-points, spin-polarised): from 15 s (bands at 156 k-points) to 20 s (bands at 320 k-points) on 16 vCPUs (AMD EPYC), summing to 1.7 min.", "BoltzTraP2, band interpolation and Boltzmann transport, 3 runs (6 atoms): from 9 s (15 bands, 156 irreducible k-points) to 15 s (16 bands, 1,017 irreducible k-points) on 4 vCPUs (AMD EPYC), summing to 38 s.", "Together these used 30 vCPU-minutes."]}}